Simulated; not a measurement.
{"formula": "LaPu2I6", "space_group": "C2/m", "property": "relaxed structure and formation energy", "method": {"name": "r²SCAN+rVV10", "program": "dft", "known_error": "On compounds of Pa to Cm in our tests, with or without rVV10, it missed over 50 measured formation enthalpies by 0.07 to 0.08 eV per atom and 147 volumes by 2.2% on average."}, "notes": ["A learned potential took the relaxation's first steps, and DFT finished it. No distortion of lower symmetry was looked for, except any that an order of spins or orbitals brings, so the crystal may be unstable against one.", "The values with spin–orbit coupling rest on a further run, with no atom moved and the spins started along c. All the others leave it out. With Pa to Cm we haven't tested the coupling's effect on the formation energy against measurement, and it can differ much between functionals and between programs.", "The hull is built from a list of measured and predicted phases of these elements, in the same method. Most of those were relaxed by a learned potential and then loosely by DFT, which in a few left the potential's cell as it was.", "In our tests the cohesive energies of Th to Cm missed by up to 1 eV per atom.", "The density takes Pu's mass number as 244.", "The states at the Fermi level are averaged over about 0.1 eV.", "A label such as I1 counts that element's sites, in the structure's order.", "Our list of phases has no other structure of this formula, so none was compared.", "A partly filled 5f shell has several states in r²SCAN, and a calculation can end in one that is up to 0.1 eV per atom above the lowest, with another gap and another ranking of the magnetic orders. In our tests, r²SCAN's volumes for metals with moments on plutonium ran from 6% too small to 10% too large.", "The moments on plutonium are the spins alone, without the orbital moment, which opposes the spin and is usually as large or larger. The real moments on plutonium, and their order, may be quite different, and in many such metals they vanish. With five 5f electrons plutonium's real moment is about 1 μB at most, and with six it is zero, so a larger spin here doesn't mean a larger real moment.", "Plutonium has no stable isotope, so this crystal is radioactive.", "DFT can miss strong correlation in the 5f bands of plutonium, so the real states at the Fermi level may be quite different.", "Without a U, r²SCAN+rVV10 can turn an insulating oxide or halide with moments into a metal.", "r²SCAN+rVV10 can give a metal moments that are too large, or that the real one lacks, and can choose the wrong order."], "caution": "Some of these results are doubtful; see the notes after them.", "structure": {"cell": {"a": 16.849, "b": 4.172, "c": 10.533, "beta": 107.76}, "sites": [["La", "2a", 0, 0, 0], ["Pu", "4i", 0.3169, 0, 0.6396], ["I", "4i", 0.0309, 0, 0.3148], ["I", "4i", 0.3215, 0, 0.3426], ["I", "4i", 0.3491, 0, 0.9645]], "relaxed_in": "r²SCAN+rVV10", "before_relaxation": {"source": "a calculated one from the Alexandria database", "space_group": "C2/m", "cell": {"a": 17.425, "b": 4.353, "c": 11.065, "beta": 111.29}, "sites": [["La", "2a", 0, 0, 0], ["Pu", "4i", 0.3344, 0, 0.6674], ["I", "4i", 0.0269, 0, 0.3048], ["I", "4i", 0.3041, 0, 0.3672], ["I", "4i", 0.3553, 0, 0.9668]]}}, "values": {"formation_energy_eV_per_atom": -1.444, "energy_above_hull_meV_per_atom": 46, "cohesive_energy_eV_per_atom": 3.71, "band_gap_eV": 0.0, "states_at_fermi_level_per_eV_per_atom": 0.64, "unenhanced_sommerfeld_coefficient_mJ_per_K2_per_mol_of_atoms": 1.52, "density_g_per_cm3": 6.54, "volume_Å3_per_atom": 39.18, "magnetic_order": "ferromagnetic", "kind_of_order_is_decided_in_this_method": false, "net_moment_μB_per_formula_unit": 12.17, "formation_energy_with_spin_orbit_eV_per_atom": -1.385, "band_gap_with_spin_orbit_eV": 0.0, "states_at_fermi_level_with_spin_orbit_per_eV_per_atom": 0.62, "dimensions_of_bonding": 2, "is_polar": false, "nearest_neighbours_Å": {"Pu–I": 3.15, "La–I": 3.2}, "neighbours": {"La": "6 I (2 at 3.20 and 4 at 3.22 Å) [LaI₆ octahedron, angles 81 to 99°]", "Pu": "6 I at 3.15 to 3.30 Å and 2 Pu at 3.75 Å [PuI₆ octahedron, angles 80 to 107°]", "I1": "1 La at 3.20 Å and 2 Pu at 3.23 Å", "I2": "3 Pu (1 at 3.15 and 2 at 3.18 Å)", "I3": "2 La at 3.22 Å and 1 Pu at 3.30 Å"}, "lowest_mixture_of_other_formulas": [{"formula": "PuI2", "space_group": "I4/mmm", "share_of_atoms": 0.583, "formation_energy_eV_per_atom": -1.401, "structure_is_by_analogy": true}, {"formula": "La2I5", "space_group": "P2_1/m", "share_of_atoms": 0.389, "formation_energy_eV_per_atom": -1.727, "structure_is_from": "the Materials Project"}, {"formula": "Pu", "share_of_atoms": 0.028}], "energy_above_that_mixture_meV_per_atom": 46}, "notes_on_the_results": {"notes": ["The crystal's relaxation moved far from the starting structure.", "Through its 6 I, La shares edges with 2 La and 4 Pu. Through its 6 I, Pu shares edges with 2 La and 4 Pu.", "The strongest bonds, judged by their lengths, form layers, and the shortest contact between those is I–I at 4.15 Å.", "The formation energy is relative to double hcp La, distorted δ-Pu (not its usual form, antiferromagnetic in r²SCAN+rVV10, unlike the real metal) and solid I₂.", "The magnetic order is undecided, since the lowest states are too close to rank with confidence."]}, "run_times": {"relaxation_and_ground_state": ["The learned potential PET-OMat, first guess at the structure, which DFT may not use (9 atoms): 9 s on 4 vCPUs (AMD EPYC).", "r²SCAN+rVV10 single point (9 atoms, 36 k-points, spin-polarised): 2.5 min on 4 vCPUs (Intel Xeon).", "r²SCAN+rVV10 single point, 17 runs (spin-polarised, light settings): from 21 s (9 atoms, 144 k-points) to 17 min (18 atoms, 40 k-points) on 16 vCPUs, summing to 53 min.", "r²SCAN+rVV10 single point (36 atoms, 36 k-points, spin-polarised, light settings): 53 min on 32 vCPUs (Intel Xeon).", "r²SCAN+rVV10 relaxation, 5 runs (spin-polarised): from 5.4 min (9 atoms, 288 k-points, 4 steps) to 13 min (9 atoms, 108 k-points, 14 steps) on 16 vCPUs (Intel Xeon), summing to 39 min.", "r²SCAN+rVV10 single point, with its SCF unconverged (36 atoms, 36 k-points, spin-polarised, light settings): 9.2 min on 16 vCPUs (AMD EPYC).", "r²SCAN+rVV10 single point with band energies (9 atoms, 288 k-points, bands at 229 k-points, spin-polarised): 3.7 min on 16 vCPUs (Intel Xeon).", "r²SCAN+rVV10 single point with density of states (9 atoms, 60 k-points, 480-point k-mesh for the density of states, spin-polarised): 71 s on 16 vCPUs (Intel Xeon).", "r²SCAN+rVV10+SOC single point with density of states (9 atoms, 60 k-points, 480-point k-mesh for the density of states): 12 min on 16 vCPUs (Intel Xeon).", "Together these used 60 vCPU-hours."]}}